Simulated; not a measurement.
{"material": "amorphous SiO₂/largely crystalline HfO₂ with an oxide layer of V", "family": "dipole layers between amorphous silica and largely crystalline hafnia", "design": {"dopant": "V", "codopant": null, "share": 50}, "added_cations_1e14_per_cm2": {"V": 7.26}, "method": "Learned potentials made this structure. NEP89 quenched the two films, and PET-MAD relaxed them, and then, with every mass set to 25 u, melted the middle of the stack at 5000 K, held it at 3200 K for 4.5 ps, cooled it to 1400 K in 9 ps and then to 100 K, and relaxed it. r²SCAN at 500 eV (PAW, Γ point, dipole correction) then relaxed it for up to 12 steps, towards 0.12 eV/Å. Atoms tagged 0 stayed where the potentials put them, and those tagged 2 moved as one body. The undoped stacks' and crystalline oxides' values were calculated beforehand in the DFT code, with the same PAW files. A threshold shift is the vacuum step of a blank, which is the same stack with a layer of HfO₂, less this stack's.", "check_against_measurements": "This method missed its check: for six elements, differences between mean shifts were 0.32 V off, where 0.25 was allowed and predicting no change gives 0.44. That supports a large change's direction, and not its size. The other quantities are unchecked. No measured shift was compared for V.", "limits": "There is no silicon channel, gate metal or fixed charge, and the layer was put at the interface by hand. The potentials have no explicit long-range electrostatics. PET-MAD's energies favour large dipoles more than r²SCAN's do, so it probably exaggerates differences between layers. The slab's free faces can set its gap. The melt's height is fixed by an assumed volume for each oxide, which the added thickness mostly repeats.", "note": "This is one small glass. Its step scatters from glass to glass by 0.6 to 1.2 V, depending on the layer, so only the mean of many is a prediction. A state's shares are as the DFT code divides it among the atoms, and another division would give other shares.", "zero_of_the_shifts": "The blank only adds HfO₂ to HfO₂, which should shift nothing, yet its vacuum step lies 0.26 ± 0.05 V from that of the stack with no layer, for an unknown cause. So the zero of these shifts is unsure by about that much, and those from the blank were mostly more negative than the measured ones.", "threshold_shift_of_all_cells_V": {"mean": -0.254, "standard_error": 0.067, "cells": 125, "mean_from_the_stack_with_no_layer": 0.003}, "r2SCAN": {"vacuum_step_hafnia_less_silica_eV": -1.738, "slab_gap_eV": 2.244, "highest_filled_state_shares": {"Si": 0.0, "O": 0.95, "Hf": 0.02, "V": 0.02}, "lowest_empty_state_shares": {"Si": 0.0, "O": 0.23, "Hf": 0.02, "V": 0.75}, "threshold_shift_V": 0.137, "largest_force_left_eV_per_angstrom": 0.099, "dopants": {"V": {"effective_coordination_number": 3.72, "oxygen_bond_angstrom": 1.71, "share_of_its_oxygens_on_Si": 0.17, "share_of_its_oxygens_on_Hf": 0.48}}, "Si_O_Si_bridges": 45, "oxygens_on_one_Si": 6, "O_O_bonds": 0}, "structure_from_the_learned_potentials": {"cell_angstrom": [10.5, 10.5, 30.0], "elements": "Si Si Si Si O Si O O O O O O O O Si O Si O O O O Si Si O Si O Si Si O Si O Si O O Si O O Si Si O Si O O O Si O Si O O O O O O O O Si O O O Si O O O O O O Si O O O Si O O O O Hf Hf Hf O O Hf O Hf O Hf O O Hf O O Hf Hf O O Hf Hf O O Hf Hf O O O O Hf O O Hf O Hf O O Hf O O O O O O O Hf O O O O Hf Hf O O O O O Hf Hf O O O O O O O O Hf Hf V V V O O O O O V O O O O V O O O O O V O O O V O V O O", "tags": "1011010101001010100110011001000000101001000111001101111100101101010111101222222221111221111221211111112211122121212122121112112122111222121222221111111111111111111111111111", "positions_angstrom": [[4.851, 9.919, 11.76], [0.029, 0.477, 6.279], [3.659, 2.082, 11.809], [1.301, 1.129, 9.922], [0.359, 4.674, 5.64], [9.118, 2.368, 11.017], [9.82, 3.483, 7.662], [8.156, 1.177, 11.548], [0.684, 6.24, 7.849], [6.451, 9.634, 11.606], [0.181, 1.954, 5.627], [3.672, 9.9, 7.931], [9.899, 7.736, 10.138], [10.15, 7.222, 5.651], [4.365, 4.083, 9.532], [7.643, 7.976, 5.728], [10.236, 6.378, 9.22], [6.54, 6.491, 7.527], [8.519, 3.264, 5.359], [4.09, 9.945, 10.338], [1.223, 8.596, 12.063], [5.299, 6.483, 8.538], [2.772, 0.63, 7.33], [6.078, 8.236, 18.756], [7.964, 10.104, 11.229], [7.267, 3.893, 7.581], [9.726, 9.904, 8.8], [2.355, 6.279, 10.413], [4.418, 3.445, 8.03], [9.18, 8.419, 6.155], [9.658, 9.838, 5.479], [4.358, 3.107, 6.46], [4.987, 6.878, 5.448], [2.139, 1.494, 8.558], [9.384, 2.95, 13.978], [1.559, 10.446, 6.487], [4.003, 8.83, 12.598], [0.732, 6.16, 6.219], [6.57, 6.749, 5.938], [5.188, 7.977, 9.128], [3.713, 6.039, 6.111], [9.44, 8.628, 7.774], [3.912, 6.239, 7.715], [4.464, 2.934, 10.665], [3.816, 8.85, 9.199], [2.793, 6.572, 11.956], [8.556, 4.02, 8.536], [9.779, 0.637, 7.723], [4.646, 0.912, 12.35], [9.908, 6.889, 12.803], [2.232, 6.563, 5.718], [10.486, 2.002, 10.24], [5.511, 5.261, 9.588], [9.074, 9.25, 12.05], [8.311, 3.262, 9.934], [10.192, 8.11, 11.748], [7.074, 5.351, 5.288], [8.817, 5.601, 8.859], [9.514, 3.127, 12.375], [9.993, 3.36, 6.05], [0.798, 5.799, 10.32], [2.303, 1.417, 11.174], [3.708, 4.437, 5.763], [0.633, 10.125, 9.65], [3.584, 1.677, 6.371], [0.634, 4.697, 17.131], [7.146, 3.866, 5.956], [3.033, 4.923, 9.866], [2.676, 7.713, 9.595], [8.357, 10.005, 9.655], [2.6, 7.991, 12.767], [5.812, 2.971, 5.726], [2.363, 3.228, 18.927], [0.664, 6.729, 24.659], [7.668, 6.728, 24.652], [4.167, 0.11, 23.182], [5.916, 2.774, 24.282], [7.667, 0.111, 23.183], [5.917, 4.245, 22.889], [9.419, 6.773, 22.696], [9.416, 2.774, 24.289], [4.085, 0.321, 21.003], [4.199, 9.579, 19.255], [5.712, 3.263, 18.928], [2.05, 8.914, 16.027], [5.918, 6.772, 22.696], [9.417, 4.245, 22.898], [3.976, 4.434, 19.308], [7.534, 3.702, 17.096], [4.432, 5.528, 20.952], [7.645, 9.717, 19.468], [7.667, 5.359, 23.179], [7.663, 3.922, 24.709], [9.958, 6.128, 18.786], [0.667, 5.361, 23.185], [9.335, 7.0, 20.592], [0.466, 9.695, 14.961], [4.302, 8.059, 20.625], [0.656, 4.415, 19.343], [2.398, 1.761, 20.542], [9.905, 4.433, 14.444], [1.351, 7.267, 16.99], [2.413, 1.525, 22.699], [2.416, 9.498, 22.898], [9.286, 1.962, 20.603], [0.514, 8.13, 20.862], [2.3, 8.827, 19.359], [0.665, 0.112, 23.185], [5.918, 1.522, 22.699], [6.076, 6.851, 20.57], [2.413, 6.776, 22.701], [0.479, 5.574, 21.061], [4.167, 5.36, 23.18], [4.076, 2.9, 20.806], [4.168, 6.726, 24.655], [7.553, 8.248, 20.871], [9.416, 9.496, 22.893], [4.168, 3.919, 24.707], [0.797, 0.374, 20.937], [5.918, 9.494, 22.892], [5.77, 1.772, 20.561], [4.646, 5.859, 17.971], [7.739, 5.723, 21.159], [0.666, 1.479, 24.66], [0.841, 1.821, 17.032], [0.393, 9.622, 19.338], [2.416, 2.773, 24.285], [10.222, 1.779, 14.669], [7.665, 9.17, 24.71], [0.664, 9.171, 24.71], [2.964, 0.802, 18.728], [8.807, 0.126, 16.361], [2.343, 7.225, 20.634], [2.415, 8.024, 24.286], [4.167, 9.168, 24.709], [0.667, 3.922, 24.712], [5.967, 1.702, 16.098], [7.667, 1.479, 24.658], [7.02, 5.562, 18.921], [4.166, 1.477, 24.654], [2.417, 4.246, 22.896], [9.416, 1.525, 22.702], [5.917, 8.022, 24.282], [9.416, 8.023, 24.282], [7.413, 3.959, 18.83], [5.201, 7.383, 17.361], [2.486, 1.624, 17.112], [3.334, 2.987, 13.133], [2.934, 5.157, 14.727], [7.814, 2.751, 14.391], [3.217, 2.998, 16.285], [5.375, 4.087, 15.006], [10.306, 0.438, 15.939], [3.916, 8.63, 17.256], [0.632, 2.877, 20.718], [9.406, 6.662, 15.85], [7.602, 0.443, 21.09], [3.654, 3.769, 14.718], [2.326, 5.739, 19.326], [7.461, 2.919, 20.553], [5.906, 0.328, 19.103], [7.662, 5.83, 13.923], [9.225, 3.57, 19.144], [6.657, 3.049, 15.664], [2.863, 0.38, 16.061], [6.013, 7.235, 16.023], [9.232, 8.505, 19.058], [9.201, 6.014, 14.175], [9.266, 0.552, 19.2], [0.036, 6.232, 17.113], [0.734, 9.882, 17.386], [2.435, 7.933, 14.361]]}, "structure_after_r2SCAN": {"cell_angstrom": [10.5, 10.5, 30.0], "elements": "Si Si Si Si O Si O O O O O O O O Si O Si O O O O Si Si O Si O Si Si O Si O Si O O Si O O Si Si O Si O O O Si O Si O O O O O O O O Si O O O Si O O O O O O Si O O O Si O O O O Hf Hf Hf O O Hf O Hf O Hf O O Hf O O Hf Hf O O Hf Hf O O Hf Hf O O O O Hf O O Hf O Hf O O Hf O O O O O O O Hf O O O O Hf Hf O O O O O Hf Hf O O O O O O O O Hf Hf V V V O O O O O V O O O O V O O O O O V O O O V O V O O", "tags": "1011010101001010100110011001000000101001000111001101111100101101010111101222222221111221111221211111112211122121212122121112112122111222121222221111111111111111111111111111", "positions_angstrom": [[4.852, 9.96, 11.764], [0.029, 0.477, 6.279], [3.606, 2.086, 11.777], [1.285, 1.131, 9.904], [0.359, 4.674, 5.64], [9.116, 2.403, 10.962], [9.82, 3.483, 7.662], [8.232, 1.205, 11.587], [0.684, 6.24, 7.849], [6.459, 9.714, 11.622], [0.181, 1.954, 5.627], [3.672, 9.9, 7.931], [9.894, 7.769, 10.087], [10.15, 7.222, 5.651], [4.347, 4.093, 9.52], [7.643, 7.976, 5.728], [10.234, 6.387, 9.203], [6.54, 6.491, 7.527], [8.519, 3.264, 5.359], [4.126, 9.968, 10.325], [1.224, 8.628, 11.987], [5.299, 6.483, 8.538], [2.772, 0.63, 7.33], [5.733, 8.467, 18.492], [7.976, 10.148, 11.234], [7.267, 3.893, 7.581], [9.726, 9.904, 8.8], [2.35, 6.302, 10.395], [4.418, 3.445, 8.03], [9.18, 8.419, 6.155], [9.658, 9.838, 5.479], [4.358, 3.107, 6.46], [4.987, 6.878, 5.448], [2.139, 1.494, 8.558], [9.26, 3.089, 13.798], [1.559, 10.446, 6.487], [4.003, 8.851, 12.574], [0.732, 6.16, 6.219], [6.57, 6.749, 5.938], [5.193, 7.975, 9.137], [3.713, 6.039, 6.111], [9.44, 8.628, 7.774], [3.912, 6.239, 7.715], [4.422, 2.935, 10.649], [3.833, 8.864, 9.199], [2.795, 6.602, 11.933], [8.556, 4.02, 8.536], [9.779, 0.637, 7.723], [4.6, 0.945, 12.36], [9.895, 6.913, 12.71], [2.232, 6.563, 5.718], [10.489, 2.036, 10.206], [5.499, 5.262, 9.592], [9.074, 9.266, 12.03], [8.245, 3.212, 9.879], [10.195, 8.148, 11.686], [7.074, 5.351, 5.288], [8.817, 5.601, 8.859], [9.454, 3.337, 12.219], [9.993, 3.36, 6.05], [0.788, 5.834, 10.322], [2.274, 1.38, 11.163], [3.708, 4.437, 5.763], [0.624, 10.128, 9.653], [3.584, 1.677, 6.371], [0.284, 4.947, 16.92], [7.146, 3.866, 5.956], [3.014, 4.938, 9.851], [2.679, 7.737, 9.585], [8.359, 10.047, 9.658], [2.59, 8.028, 12.713], [5.812, 2.971, 5.726], [1.955, 3.47, 18.691], [0.25, 7.012, 24.39], [7.254, 7.011, 24.383], [3.754, 0.393, 22.912], [5.503, 3.057, 24.013], [7.253, 0.394, 22.914], [5.503, 4.528, 22.62], [9.005, 7.056, 22.427], [9.002, 3.057, 24.02], [3.679, 0.588, 20.748], [3.798, 9.827, 19.015], [5.305, 3.495, 18.668], [1.757, 9.109, 15.824], [5.504, 7.055, 22.427], [9.004, 4.528, 22.629], [3.572, 4.672, 19.05], [7.196, 3.761, 16.846], [4.037, 5.781, 20.684], [7.245, 9.968, 19.213], [7.254, 5.642, 22.91], [7.249, 4.205, 24.44], [9.539, 6.369, 18.544], [0.253, 5.644, 22.916], [8.922, 7.271, 20.334], [0.2, 9.79, 14.713], [3.907, 8.311, 20.36], [0.257, 4.662, 19.106], [1.996, 2.029, 20.294], [9.684, 4.554, 14.376], [0.933, 7.533, 16.802], [2.0, 1.808, 22.43], [2.002, 9.781, 22.629], [8.905, 2.2, 20.329], [0.103, 8.403, 20.596], [1.902, 9.072, 19.101], [0.251, 0.395, 22.916], [5.505, 1.805, 22.43], [5.668, 7.089, 20.288], [1.999, 7.059, 22.432], [0.089, 5.861, 20.798], [3.753, 5.643, 22.911], [3.672, 3.164, 20.556], [3.755, 7.01, 24.386], [7.141, 8.507, 20.613], [9.002, 9.779, 22.624], [3.754, 4.202, 24.438], [0.366, 0.651, 20.662], [5.504, 9.777, 22.623], [5.369, 2.03, 20.293], [4.31, 6.146, 17.794], [7.324, 5.989, 20.88], [0.252, 1.762, 24.391], [0.499, 2.085, 16.777], [-0.012, 9.874, 19.077], [2.003, 3.056, 24.016], [10.169, 1.917, 14.382], [7.252, 9.453, 24.44], [0.25, 9.454, 24.441], [2.577, 1.047, 18.493], [8.539, 0.394, 15.963], [1.928, 7.477, 20.366], [2.002, 8.307, 24.017], [3.754, 9.452, 24.44], [0.253, 4.205, 24.443], [5.723, 1.728, 15.74], [7.253, 1.762, 24.39], [6.697, 5.756, 18.596], [3.752, 1.76, 24.385], [2.003, 4.529, 22.627], [9.002, 1.808, 22.433], [5.503, 8.305, 24.013], [9.002, 8.306, 24.013], [7.036, 4.149, 18.559], [4.861, 7.637, 17.11], [2.136, 1.855, 16.886], [3.19, 3.018, 13.052], [2.811, 5.287, 14.506], [7.696, 2.796, 14.167], [3.023, 3.212, 16.175], [5.239, 4.177, 14.729], [10.076, 0.605, 15.651], [3.582, 8.894, 17.032], [0.234, 3.149, 20.495], [9.009, 6.835, 15.614], [7.203, 0.711, 20.82], [3.503, 3.884, 14.571], [1.933, 5.983, 19.066], [7.068, 3.17, 20.274], [5.502, 0.57, 18.846], [7.481, 5.895, 13.533], [8.852, 3.79, 18.887], [6.465, 3.072, 15.375], [2.5, 0.621, 15.816], [5.654, 7.47, 15.762], [8.829, 8.756, 18.788], [8.974, 6.102, 13.971], [8.863, 0.801, 18.915], [-0.357, 6.466, 16.892], [0.404, 10.142, 17.142], [2.346, 8.033, 14.3]]}, "run_times": ["melt and quench of 2 cells with the learned potential PET-MAD, 64 runs (172 atoms): 2,081 to 5,936 s each on 4 vCPUs (AMD EPYC, Intel Xeon).", "r²SCAN relaxation, 128 runs (172 atoms): 104 to 733 s each on 16 vCPUs (AMD EPYC, Intel Xeon).", "HSE06 single point, 4 runs (172 atoms): 557 to 805 s each on 16 vCPUs (AMD EPYC)."]}